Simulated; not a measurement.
{"formula": "Mg3Ag4Ge", "space_group": "I4/mmm", "property": "relaxed structure and formation energy", "method": {"name": "r²SCAN", "program": "dft", "known_error": "On alloys and other crystals with few anions or none in our tests, it missed measured formation enthalpies by 0.05 eV per atom and volumes by 1.5% on average. Its competing phases and elements may have used any of our builds. Put on one zero, their energies agreed within 0.13 meV per atom in nine of ten, but about one magnetic run in fifty ended in another state."}, "notes": ["The hull is built from a list of measured and predicted phases of these elements, in the same method. Most of those were relaxed by a learned potential and then loosely by DFT, which in a few left the potential's cell as it was.", "In our tests the cohesive energies of 22 transition metals missed by 0.4 eV per atom on average, and a compound carries its elements' errors in proportion.", "The states at the Fermi level are averaged over about 0.1 eV.", "A label such as Mg1 counts that element's sites, in the structure's order.", "The formation energy is relative to hcp Mg, fcc Ag and diamond Ge.", "Our list of phases has no other structure of this formula, so none was compared."], "values": {"formation_energy_eV_per_atom": -0.096, "energy_above_hull_meV_per_atom": 101, "cohesive_energy_eV_per_atom": 2.66, "band_gap_eV": 0.0, "states_at_fermi_level_per_eV_per_atom": 0.22, "unenhanced_sommerfeld_coefficient_mJ_per_K2_per_mol_of_atoms": 0.53, "density_g_per_cm3": 6.74, "volume_Å3_per_atom": 17.77, "magnetic_order": "none", "dimensions_of_bonding": 3, "is_polar": false, "nearest_neighbours_Å": {"Ag–Ge": 2.86, "Mg–Ag": 2.86}, "neighbours": {"Mg1": "8 Ag at 2.86 Å and 4 Ge at 3.13 Å [cuboctahedron]", "Mg2": "8 Ag at 2.86 Å and 4 Mg at 3.13 Å [cuboctahedron]", "Ag": "6 Mg at 2.86 Å, 2 Ge at 2.86 Å and 4 Ag at 3.13 Å [cuboctahedron]", "Ge": "8 Ag at 2.86 Å and 4 Mg at 3.13 Å [cuboctahedron; 2 more Mg at 3.63 Å]"}, "lowest_mixture_of_other_formulas": [{"formula": "Mg3Ag13", "space_group": "P4mm", "share_of_atoms": 0.5, "formation_energy_eV_per_atom": -0.098, "structure_is_by_analogy": true}, {"formula": "Mg2Ge", "space_group": "Fm-3m", "share_of_atoms": 0.375, "formation_energy_eV_per_atom": -0.351, "structure_is_from": "the Materials Project"}, {"formula": "MgAg3", "space_group": "Cmcm", "share_of_atoms": 0.125, "formation_energy_eV_per_atom": -0.13, "structure_is_by_analogy": true}], "energy_above_that_mixture_meV_per_atom": 101}, "structure": {"cell": {"a": 4.426, "c": 14.512}, "sites": [["Mg", "2a", 0, 0, 0], ["Mg", "4e", 0, 0, 0.2498], ["Ag", "8g", 0, 0.5, 0.1252], ["Ge", "2b", 0, 0, 0.5]], "relaxed_in": "r²SCAN", "before_relaxation": {"source": "a calculated one from the Alexandria database", "space_group": "I4/mmm", "cell": {"a": 4.443, "c": 14.819}, "sites": [["Mg", "2a", 0, 0, 0], ["Mg", "4e", 0, 0, 0.2498], ["Ag", "8g", 0, 0.5, 0.126], ["Ge", "2b", 0, 0, 0.5]]}}, "notes_on_the_results": {"notes": ["DFT reaches this structure both by itself and after a learned potential has taken the relaxation's first steps. No distortion of lower symmetry was looked for, except any that an order of spins or orbitals brings, so the crystal may be unstable against one.", "No lower state came from starting with parallel spins."]}, "run_times": {"relaxation_and_ground_state": ["The learned potential PET-MAD, first guess at the structure, which DFT may not use (8 atoms): 9 s on 4 vCPUs (AMD EPYC).", "r²SCAN single point, 6 runs (8 atoms): from 6 s (243 k-points, light settings) to 15 s (800 k-points) on 4 vCPUs (AMD EPYC), summing to 61 s.", "r²SCAN relaxation, 6 runs (8 atoms): from 7 s (100 k-points, 2 steps) to 21 s (256 k-points, 9 steps) on 4 vCPUs (AMD EPYC), summing to 95 s.", "r²SCAN single point with band energies (8 atoms, 400 k-points, bands at 172 k-points): 9 s on 16 vCPUs (AMD EPYC).", "Together these used 13 vCPU-minutes."]}}